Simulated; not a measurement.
{"formula": "InSn2Br5", "space_group": "I4/mcm", "property": "vacancy", "of": {"defect": "Br vacancy", "site": ["Br", "4c", 0, 0, 0], "charge": 0}, "method": {"name": "r²SCAN+rVV10 supercell, relaxed in a fixed cell", "program": "dft", "known_error": "In 25 pure metals the vacancy's energy was 0.3 eV from the measured one on average and up to 1.1 eV off, and five vacancies other than O's in compounds with a gap were 0.2 to 1.1 eV too low; no alloy or metallic compound was checked, and of magnetic compounds only two oxides, whose O vacancies were 0.3 and 0.9 eV too high."}, "notes": ["It is in a supercell of 64 atoms that repeats every 11.7 Å.", "In the compound the chemical potential of Br is at most its element's, and wherever it is lower, the vacancy costs less by as much.", "Only the neutral defect was calculated, though in a crystal with a gap a charged one may cost less.", "An element's sites are numbered in the order in which the structure lists them.", "The values leave out spin–orbit coupling.", "The remaining notes are on the crystal's structure and ground state.", "The gap of a halide in r²SCAN+rVV10 is typically 25 to 35% too narrow, by our tests."], "structure": {"cell": {"a": 8.277, "c": 14.22}, "sites": [["In", "4a", 0, 0, 0.25], ["Sn", "8h", 0.1742, 0.6742, 0], ["Br", "4c", 0, 0, 0], ["Br", "16l", 0.1605, 0.6605, 0.3602]], "relaxed_in": "r²SCAN+rVV10", "starting_structure": "a calculated one from the Materials Project"}, "values": {"formation_energy_with_its_atom_put_in_its_element_eV": 2.66, "the_same_with_no_atom_moved_eV": 3.17, "element_as": "solid Br₂ (space group Cmce)", "change_of_net_moment_muB": 1.0}, "ground_state": {"method": "r²SCAN+rVV10", "program": "dft", "energy_above_hull_meV_per_atom": 0, "magnetic_order": "none"}, "notes_on_the_results": {"notes": ["Of the sites that DFT relaxed, the cheapest is Br1.", "Relaxing moves the nearest atoms: 4 Sn by between 1.04 Å inwards and 0.34 Å outwards; 2 In by 0.11 Å outwards. The only distance that shortens by 0.4 Å or more, to under 3.6 Å, is Sn–Sn, from 4.32 to 3.21 Å.", "The crystal's gap in r²SCAN+rVV10 is 2.35 eV, and the vacancy leaves 1.0 electrons in it, about 0.9 eV above the valence band, and 1.0 empty states in it, about 1.9 eV above the valence band.", "One Br lies 10.9 Å away, about as far as the supercell reaches, yet its bond to one Sn, which is 9.2 Å from the defect, goes from 3.06 to 2.95 Å. So the distortion may be that of the defect and its copies together, and a lone one's may differ. A learned potential (PET-OMat) gave DFT its first guesses. It also pushed the atoms around this vacancy to look for other minima, and the lowest that it reached in that way led DFT to the form that counts. Such a search can miss a still lower one. Also relaxed: Br2 from the undistorted crystal, 0.01 eV higher (its largest move is Sn's 0.85 Å, its shortest new contact is Br–Sn at 2.84 Å and its highest filled level lies about 1.3 eV above the valence band); Br2 from its first guess, 0.28 eV higher (its largest move is Sn's 0.54 Å, its shortest new contact is Br–Sn at 2.86 Å and its highest filled level lies about 2.3 eV above the valence band); Br1 from its first guess, 0.54 eV higher (its largest move is Br's 0.26 Å and its highest filled level lies about 2.3 eV above the valence band)."]}, "run_times": {"this_property": ["The learned potential PET-OMat, relaxations of a supercell with a vacancy (63 atoms, 2 defect positions): 60 s on 16 vCPUs (AMD EPYC).", "r²SCAN+rVV10 relaxation in a fixed cell, 9 runs (4 k-points): from 19 s (63 atoms, 4 steps) to 88 s (63 atoms, spin-polarised, 6 steps) on 16 vCPUs (AMD EPYC), summing to 7.4 min.", "r²SCAN+rVV10 single point, 14 runs: from 20 s (63 atoms, 4 k-points, spin-polarised) to 73 s (63 atoms, 8 k-points, spin-polarised) on 16 vCPUs (AMD EPYC), summing to 7.8 min.", "r²SCAN+rVV10 single point (16 atoms, 32 k-points): 10 s on 4 vCPUs (AMD EPYC).", "Together these used 4.3 vCPU-hours.", "Its runs, timed or not, include those on the perfect crystal, but not any shared ones behind its element's energy."]}}